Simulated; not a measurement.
{"material": "amorphous SiO₂/largely crystalline HfO₂ with an oxide layer of 50% Be and 50% P, at 3.6×10¹⁴ cations/cm²", "family": "thinner and thicker dipole layers between amorphous silica and largely crystalline hafnia", "design": {"dopant": "P", "codopant": "Be", "share": 50, "cations": 4}, "added_cations_1e14_per_cm2": {"Be": 1.81, "P": 1.81}, "method": "Learned potentials made this structure. NEP89 quenched the two films, and PET-MAD relaxed them, and then, with every mass set to 25 u, melted the middle of the stack at 5000 K, held it at 3200 K for 4.5 ps, cooled it to 1400 K in 9 ps and then to 100 K, and relaxed it. r²SCAN at 500 eV (PAW, Γ point, dipole correction) then relaxed it for up to 12 steps, towards 0.12 eV/Å. Atoms tagged 0 stayed where the potentials put them, and those tagged 2 moved as one body. The undoped stacks' and crystalline oxides' values were calculated beforehand in the DFT code, with the same PAW files. A threshold shift is the vacuum step of a blank, which is the same stack with a layer of HfO₂, less this stack's. In trials with P alone, at eight cations a cell, no chain of bonds joined the silica to the hafnia in 3 of 16 cells. The shift of such a cell is that of two separate faces with the oxide between them, and not of a bonded gate stack. The blank's layer has as many cations as this one. What HSE06 adds to the blank is taken from a blank with eight. No cell was tested for whether bonds still join the silica to the hafnia.", "check_against_measurements": "At this dose the method failed its check. With La, Al and Y, mean shifts from the blank were 0.165 V off, where predicting no shift gives 0.166, though the three came out in the measured order. From the stack with no layer, which wasn't the check's zero, they were 0.05 V off. The measured values were interpolated or scaled from other doses, and the other elements and quantities are unchecked at this one. No measured shift was compared for Be. No measured shift was compared for P.", "limits": "There is no silicon channel, gate metal or fixed charge, and the layer was put at the interface by hand. The potentials have no explicit long-range electrostatics. PET-MAD's energies favour large dipoles more than r²SCAN's do, so it probably exaggerates differences between layers. The slab's free faces can set its gap. The melt's height is fixed by an assumed volume for each oxide, which the added thickness mostly repeats.", "note": "This is one small glass. Its step scatters from glass to glass by 0.6 to 1.2 V, depending on the layer, so only the mean of many is a prediction. A state's shares are as the DFT code divides it among the atoms, and another division would give other shares.", "zero_of_the_shifts": "The blank only adds HfO₂ to HfO₂, which should shift nothing, yet its vacuum step lies 0.21 ± 0.05 V from that of the stack with no layer, for an unknown cause. So the zero of these shifts is unsure by about that much, and those from the blank were mostly more negative than the measured ones. This layer's mean shift is negative from the blank and positive from the stack with no layer, so the calculation doesn't show which way it moves a threshold.", "threshold_shift_of_all_cells_V": {"mean": -0.17, "standard_error": 0.089, "cells": 127, "mean_from_the_stack_with_no_layer": 0.041}, "r2SCAN": {"vacuum_step_hafnia_less_silica_eV": -1.444, "slab_gap_eV": 3.79, "highest_filled_state_shares": {"O": 0.93, "Si": 0.04, "Hf": 0.0, "Be": 0.02, "P": 0.0}, "lowest_empty_state_shares": {"O": 0.36, "Si": 0.0, "Hf": 0.64, "Be": 0.0, "P": 0.0}, "threshold_shift_V": 0.485, "largest_force_left_eV_per_angstrom": 0.098, "dopants": {"Be": {"effective_coordination_number": 2.97, "oxygen_bond_angstrom": 1.544, "share_of_its_oxygens_on_Si": 0.33, "share_of_its_oxygens_on_Hf": 0.5}, "P": {"effective_coordination_number": 3.84, "oxygen_bond_angstrom": 1.537, "share_of_its_oxygens_on_Si": 0.0, "share_of_its_oxygens_on_Hf": 0.75}}, "Si_O_Si_bridges": 47, "oxygens_on_one_Si": 2, "O_O_bonds": 0}, "structure_from_the_learned_potentials": {"cell_angstrom": [10.5, 10.5, 28.0], "elements": "O O O Si O O Si Si O O O O O O Si O O Si Si O O O Si O O Si Si Si Si O O O Si Si O O O O O O O O O Si O Si O O O O O O Si Si Si O Si O Si O Si O O Si O Si Si O O O O O O O Hf O O O Hf O O O Hf O O O O Hf Hf Hf O Hf Hf Hf O Hf Hf O Hf O Hf Hf O O O Hf Hf O O O O O Hf O O O Hf O O O Hf Hf O Hf O Hf Hf O O O O O O O O O Hf O O O O O O O Be P O Be O P O O O O O", "tags": "00101011101100111000011000001111010101111000110011001100011111110000110021212221121112122211212111211121221221111212221222212111111222112222121211111111111", "positions_angstrom": [[1.993, 1.491, 8.955], [4.124, 2.274, 7.558], [1.618, 8.758, 12.501], [9.264, 4.665, 6.034], [8.725, 9.503, 10.397], [5.684, 2.677, 5.527], [4.536, 9.554, 9.508], [4.502, 3.279, 11.208], [7.705, 1.17, 10.011], [8.797, 4.752, 7.588], [8.177, 7.053, 10.404], [0.964, 5.694, 9.704], [2.145, 7.383, 8.018], [10.11, 0.345, 8.71], [7.343, 5.681, 10.639], [9.421, 8.395, 12.461], [3.634, 3.461, 9.813], [0.971, 0.713, 7.948], [4.201, 2.12, 5.952], [4.209, 0.537, 5.59], [8.827, 8.846, 6.044], [3.834, 1.918, 11.874], [8.604, 0.09, 9.26], [0.707, 1.694, 6.665], [6.186, 9.282, 6.023], [2.077, 8.446, 6.786], [9.853, 7.606, 6.353], [4.667, 9.713, 6.411], [4.831, 0.69, 11.941], [4.078, 7.688, 12.047], [8.267, 4.862, 11.661], [6.914, 4.926, 9.272], [0.854, 7.152, 8.983], [9.192, 3.592, 11.27], [7.365, 2.613, 7.657], [4.718, 4.234, 12.44], [4.688, 10.034, 8.0], [3.073, 9.356, 10.27], [0.355, 6.366, 12.183], [0.615, 8.156, 10.25], [3.92, 10.057, 12.772], [10.065, 7.369, 7.98], [2.804, 2.816, 5.379], [7.881, 3.848, 8.575], [5.169, 0.184, 10.445], [7.16, 1.823, 11.378], [1.689, 9.894, 7.39], [1.978, 3.761, 7.656], [0.251, 3.84, 11.516], [5.95, 6.102, 11.308], [3.549, 8.567, 6.11], [7.71, 10.076, 8.047], [3.061, 8.929, 11.836], [1.094, 5.22, 11.283], [2.926, 2.761, 8.525], [8.186, 3.61, 5.361], [1.425, 3.113, 6.271], [5.331, 8.168, 9.781], [8.222, 8.366, 11.36], [6.725, 8.498, 12.017], [5.521, 7.622, 11.306], [8.509, 2.376, 12.097], [6.056, 2.863, 10.785], [0.356, 7.924, 11.852], [9.304, 6.249, 5.617], [7.235, 2.443, 6.035], [7.643, 9.903, 6.436], [7.726, 0.898, 5.745], [8.96, 3.344, 9.68], [2.545, 5.133, 11.828], [0.268, 4.088, 5.7], [0.856, 7.983, 5.802], [8.243, 4.796, 22.587], [6.454, 9.796, 17.825], [1.699, 3.043, 22.211], [9.172, 3.401, 16.779], [8.241, 1.297, 22.582], [0.227, 10.045, 20.825], [9.614, 8.294, 21.112], [1.729, 1.303, 18.253], [8.635, 8.984, 16.53], [0.225, 3.046, 20.824], [10.495, 8.059, 17.279], [1.29, 6.486, 16.899], [9.191, 8.348, 18.912], [2.95, 10.051, 20.628], [9.252, 0.929, 16.689], [1.7, 10.044, 22.213], [1.7, 6.543, 22.207], [6.95, 6.544, 22.215], [2.343, 0.837, 14.959], [2.855, 3.026, 18.443], [4.366, 8.296, 21.109], [0.959, 1.274, 16.268], [2.994, 8.296, 22.579], [8.347, 10.274, 18.341], [7.929, 6.322, 18.487], [6.828, 4.547, 18.316], [6.946, 3.044, 22.212], [3.721, 10.173, 17.001], [8.21, 3.025, 18.603], [0.302, 4.795, 17.36], [0.551, 1.295, 22.639], [9.296, 6.316, 17.034], [2.994, 4.794, 22.577], [9.613, 1.294, 21.112], [5.319, 1.045, 17.304], [5.802, 8.298, 22.639], [5.476, 3.043, 20.821], [5.588, 10.422, 15.447], [6.95, 1.555, 18.357], [0.95, 9.789, 16.892], [3.676, 9.928, 14.998], [2.952, 6.546, 20.623], [3.93, 8.279, 18.996], [5.478, 6.546, 20.825], [4.361, 1.294, 21.111], [0.553, 4.797, 22.637], [1.418, 8.145, 18.773], [8.201, 10.045, 20.628], [6.949, 10.044, 22.211], [9.612, 4.795, 21.112], [8.244, 8.294, 22.585], [2.537, 9.879, 18.577], [0.553, 8.292, 22.638], [2.859, 6.589, 18.464], [6.683, 8.68, 16.201], [4.148, 1.21, 18.999], [2.897, 8.081, 15.094], [9.409, 1.37, 19.081], [9.435, 4.725, 18.996], [8.2, 6.544, 20.629], [0.228, 6.544, 20.817], [5.802, 4.794, 22.636], [4.623, 3.019, 17.265], [1.688, 4.767, 18.789], [4.365, 4.794, 21.107], [5.8, 1.294, 22.638], [2.947, 3.04, 20.624], [2.992, 1.296, 22.587], [4.203, 4.844, 18.949], [8.198, 3.048, 20.627], [6.578, 7.188, 17.45], [5.48, 10.046, 20.819], [5.307, 4.253, 18.019], [3.947, 6.922, 15.255], [6.33, 0.948, 12.499], [3.627, 5.145, 12.874], [10.079, 2.15, 14.852], [8.855, 2.155, 15.77], [7.424, 2.172, 15.423], [1.513, 3.253, 16.742], [5.286, 7.696, 14.99], [3.944, 6.416, 16.702], [3.68, 5.822, 14.281]]}, "structure_after_r2SCAN": {"cell_angstrom": [10.5, 10.5, 28.0], "elements": "O O O Si O O Si Si O O O O O O Si O O Si Si O O O Si O O Si Si Si Si O O O Si Si O O O O O O O O O Si O Si O O O O O O Si Si Si O Si O Si O Si O O Si O Si Si O O O O O O O Hf O O O Hf O O O Hf O O O O Hf Hf Hf O Hf Hf Hf O Hf Hf O Hf O Hf Hf O O O Hf Hf O O O O O Hf O O O Hf O O O Hf Hf O Hf O Hf Hf O O O O O O O O O Hf O O O O O O O Be P O Be O P O O O O O", "tags": "00101011101100111000011000001111010101111000110011001100011111110000110021212221121112122211212111211121221221111212221222212111111222112222121211111111111", "positions_angstrom": [[1.993, 1.491, 8.955], [4.124, 2.274, 7.558], [1.606, 8.756, 12.492], [9.264, 4.665, 6.034], [8.699, 9.402, 10.316], [5.684, 2.677, 5.527], [4.543, 9.503, 9.495], [4.493, 3.202, 11.232], [7.728, 1.126, 10.055], [8.797, 4.752, 7.588], [8.167, 6.968, 10.435], [0.909, 5.688, 9.684], [2.145, 7.383, 8.018], [10.11, 0.345, 8.71], [7.313, 5.612, 10.676], [9.395, 8.412, 12.431], [3.644, 3.422, 9.83], [0.971, 0.713, 7.948], [4.201, 2.12, 5.952], [4.209, 0.537, 5.59], [8.827, 8.846, 6.044], [3.857, 1.805, 11.837], [8.609, 0.067, 9.26], [0.707, 1.694, 6.665], [6.186, 9.282, 6.023], [2.077, 8.446, 6.786], [9.853, 7.606, 6.353], [4.667, 9.713, 6.411], [4.864, 0.589, 11.97], [4.046, 7.654, 12.007], [8.229, 4.79, 11.698], [6.892, 4.888, 9.289], [0.854, 7.152, 8.983], [9.193, 3.557, 11.281], [7.365, 2.613, 7.657], [4.599, 4.146, 12.486], [4.688, 10.034, 8.0], [3.072, 9.356, 10.252], [0.303, 6.372, 12.171], [0.626, 8.158, 10.247], [3.899, 9.997, 12.798], [10.065, 7.369, 7.98], [2.804, 2.816, 5.379], [7.881, 3.848, 8.575], [5.234, 0.046, 10.491], [7.178, 1.774, 11.421], [1.689, 9.894, 7.39], [1.978, 3.761, 7.656], [0.247, 3.846, 11.524], [5.912, 6.034, 11.33], [3.549, 8.567, 6.11], [7.71, 10.076, 8.047], [3.048, 8.911, 11.812], [1.058, 5.239, 11.263], [2.926, 2.761, 8.525], [8.186, 3.61, 5.361], [1.425, 3.113, 6.271], [5.285, 8.077, 9.727], [8.191, 8.318, 11.331], [6.687, 8.441, 11.969], [5.482, 7.556, 11.263], [8.544, 2.325, 12.109], [6.07, 2.828, 10.86], [0.338, 7.932, 11.842], [9.304, 6.249, 5.617], [7.235, 2.443, 6.035], [7.643, 9.903, 6.436], [7.726, 0.898, 5.745], [8.954, 3.339, 9.687], [2.53, 5.231, 11.754], [0.268, 4.088, 5.7], [0.856, 7.983, 5.802], [7.925, 4.723, 22.608], [6.164, 9.716, 17.887], [1.381, 2.97, 22.232], [8.907, 3.351, 16.791], [7.923, 1.223, 22.604], [-0.091, 9.971, 20.847], [9.296, 8.22, 21.133], [1.458, 1.235, 18.256], [8.336, 8.938, 16.562], [-0.093, 2.972, 20.845], [10.211, 7.989, 17.302], [1.011, 6.417, 16.932], [8.895, 8.28, 18.933], [2.632, 9.978, 20.649], [8.968, 0.892, 16.64], [1.382, 9.971, 22.234], [1.382, 6.469, 22.228], [6.632, 6.47, 22.236], [2.095, 0.719, 14.994], [2.564, 2.966, 18.456], [4.048, 8.223, 21.13], [0.7, 1.208, 16.27], [2.676, 8.223, 22.6], [8.072, 10.223, 18.331], [7.638, 6.258, 18.496], [6.537, 4.476, 18.338], [6.628, 2.97, 22.233], [3.436, 10.023, 17.017], [7.936, 2.966, 18.605], [0.026, 4.728, 17.374], [0.233, 1.222, 22.66], [9.013, 6.252, 17.065], [2.676, 4.72, 22.599], [9.295, 1.221, 21.133], [5.006, 0.955, 17.344], [5.484, 8.224, 22.661], [5.158, 2.97, 20.842], [5.317, 10.418, 15.502], [6.697, 1.498, 18.261], [0.634, 9.737, 16.951], [3.434, 9.815, 15.011], [2.634, 6.472, 20.644], [3.628, 8.196, 19.018], [5.16, 6.472, 20.846], [4.043, 1.22, 21.133], [0.235, 4.724, 22.658], [1.113, 8.067, 18.804], [7.883, 9.971, 20.649], [6.631, 9.971, 22.233], [9.294, 4.721, 21.133], [7.926, 8.221, 22.606], [2.232, 9.799, 18.595], [0.235, 8.218, 22.659], [2.562, 6.517, 18.487], [6.389, 8.638, 16.25], [3.843, 1.117, 19.026], [2.523, 7.995, 15.102], [9.121, 1.306, 19.091], [9.142, 4.66, 19.014], [7.882, 6.471, 20.65], [-0.09, 6.47, 20.839], [5.484, 4.721, 22.657], [4.344, 2.941, 17.308], [1.385, 4.692, 18.821], [4.047, 4.721, 21.128], [5.482, 1.22, 22.659], [2.629, 2.966, 20.646], [2.674, 1.222, 22.608], [3.91, 4.78, 18.965], [7.88, 2.974, 20.649], [6.294, 7.106, 17.435], [5.162, 9.972, 20.84], [5.021, 4.188, 18.043], [3.615, 6.888, 15.271], [6.357, 0.873, 12.53], [3.536, 5.116, 12.858], [9.901, 2.149, 14.864], [8.63, 2.139, 15.719], [7.246, 2.208, 15.248], [1.259, 3.19, 16.77], [4.896, 7.782, 15.036], [3.637, 6.353, 16.702], [3.484, 5.793, 14.27]]}, "run_times": ["melt and quench of 2 cells with the learned potential PET-MAD, 64 runs (155 atoms): 3,953 to 5,178 s each on 4 vCPUs (AMD EPYC).", "r²SCAN relaxation, 128 runs (155 atoms): 99 to 904 s each on 16 vCPUs (AMD EPYC, Intel Xeon).", "HSE06 single point, 3 runs (155 atoms): 358 to 512 s each on 16 vCPUs (AMD EPYC)."]}